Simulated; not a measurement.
{"formula": "RbFeSeS", "space_group": "C2/m", "property": "effective masses", "method": {"name": "r²SCAN+rVV10 without spin–orbit coupling or phonons, as the bare bands' conductivity masses, averaged over each edge's carriers at 300 K", "program": "The DFT code and BoltzTraP2 26.3.1"}, "notes": ["A carrier's mass is the harmonic mean over directions.", "The distance to the next band is the least at one k-point, among the states within 0.1 eV of the edge.", "The moments are held in their order, which a real crystal may have lost at 300 K. Another order, even of nearly the same energy, can halve or double a heavy mass.", "The remaining notes are on the crystal's structure and ground state.", "Without a U, the gap in r²SCAN+rVV10 of a compound with moments on an open d shell can be several times too narrow.", "r²SCAN+rVV10 can choose the wrong magnetic order, or give one to a crystal that really has none."], "caution": "Some of these results are doubtful; see the notes after them.", "structure": {"cell": {"a": 13.086, "b": 5.508, "c": 7.052, "beta": 120.5}, "sites": [["Rb", "4i", 0.1793, 0, 0.6625], ["Fe", "4g", 0, 0.2444, 0], ["Se", "4i", 0.4831, 0, 0.7189], ["S", "4i", 0.157, 0, 0.127]], "relaxed_in": "r²SCAN+rVV10", "starting_structure": "a calculated one from the Open Quantum Materials Database"}, "values": {"electron_mass_mₑ": 7.6, "electron_masses_by_direction_mₑ": {"along b": 3.3, "along c": 18, "normal to the bc plane": 29}, "electron_density_of_states_mass_mₑ": 11, "effective_density_of_conduction_states_at_300_K_per_cm3": 9.2e+20, "distance_to_the_next_conduction_band_of_its_spin_eV": 0.0, "hole_mass_mₑ": 1.2, "hole_masses_by_direction_mₑ": {"along b": 0.76, "normal to the ab plane": 1.5, "along a": 1.7}, "hole_density_of_states_mass_mₑ": 1.9, "effective_density_of_valence_states_at_300_K_per_cm3": 6.4e+19, "distance_to_the_next_valence_band_of_its_spin_eV": 0.13}, "ground_state": {"method": "r²SCAN+rVV10", "program": "dft", "energy_above_hull_meV_per_atom": 2, "magnetic_order": "antiferromagnetic"}, "notes_on_the_results": {"notes": ["The gap of these bands, 1.21 eV, is well under HSE06's, 2.16, but HSE06 can overstate the gaps of such compounds, so either may be the nearer.", "The magnetic cell is twice as large as the crystal's primitive cell. That folds the bands, so the next band can be the same one, brought from another wavevector.", "The remaining notes are on the crystal's structure and ground state.", "The crystal's relaxation began in space group Immm with 8 atoms in the primitive cell, and didn't keep that symmetry."], "on_the_method": {"known_error": "We have no test on magnets or on bands as narrow as its electrons', whose masses depend strongly on the functional, and whose real carriers often hop as small polarons."}}, "run_times": {"this_property": ["r²SCAN+rVV10 single point with band energies, 7 runs (16 atoms, 98 k-points, spin-polarised): from 11 s (bands at 19 k-points) to 2.1 min (bands at 320 k-points) on 16 vCPUs, summing to 7.2 min.", "BoltzTraP2, band interpolation and Boltzmann transport (16 atoms, 26 bands, 555 irreducible k-points): 35 s on 4 vCPUs (AMD EPYC).", "Together these used 2.0 vCPU-hours."]}}